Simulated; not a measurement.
{"formula": "VFe3As4", "space_group": "Pm", "property": "Bader charges", "method": {"name": "r²SCAN, with Bader's analysis of the density", "program": "our DFT code", "known_error": "In our tests on over 100 crystals, our DFT code's and VASP's mean charges of an element differed by 0.01 e in the median, and by about 0.3 e at most, in perchlorates, where our DFT code's match a calculation with all the electrons."}, "notes": ["Sites are numbered by element in the order of the structure's list, and are given only where an element's atoms differ by 0.05 e or more.", "A Bader charge is not an oxidation state: in a salt it's usually smaller, and in an alloy it also counts how the atoms share the space.", "Our own script averages the atoms' charges, and gives any maximum of the density on a bond between two like atoms of a non-metal or metalloid to those atoms.", "Electrons between the atoms, as in an electride, count as an atom's unless the density has a maximum there.", "The remaining notes are on the crystal's structure and ground state.", "r²SCAN puts the magnetic metals Cr, Fe and Co too low in energy beside many of their compounds, so one that has been made can seem unstable, most of all where that element is among its competing phases.", "r²SCAN can give a metal moments that are too large, or that the real one lacks, and can choose the wrong order."], "caution": "The crystal's structure or ground state is in some doubt; see the notes after the results.", "values": {"mean_charges_e": {"V": 1.12, "Fe": 0.49, "As": -0.65}, "charges_of_unlike_sites_e": {"As1": -0.59, "As2": -0.59, "As3": -0.68, "As4": -0.72}, "mean_basin_volumes_Å3": {"V": 10.1, "Fe": 11.0, "As": 18.6}}, "structure": {"cell": {"a": 5.543, "b": 3.396, "c": 6.239, "beta": 89.92}, "sites": [["V", "1a", 0, 0, 0], ["Fe", "1a", 0.4919, 0, 0.073], ["Fe", "1b", 0.4935, 0.5, 0.498], ["Fe", "1b", 0.9958, 0.5, 0.5918], ["As", "1a", 0.2089, 0, 0.3711], ["As", "1a", 0.7046, 0, 0.7109], ["As", "1b", 0.2959, 0.5, 0.8592], ["As", "1b", 0.7804, 0.5, 0.2164]], "relaxed_in": "r²SCAN", "starting_structure": "a calculated one from the Open Quantum Materials Database"}, "ground_state": {"method": "r²SCAN", "program": "our DFT code", "energy_above_hull_meV_per_atom": 29, "magnetic_order": "ferrimagnetic", "kind_of_order_is_decided_in_this_method": false}, "notes_on_the_results": {"notes": ["The remaining notes are on the crystal's structure and ground state.", "The magnetic order is undecided, since the lowest states are too close to rank with confidence."]}, "run_times": {"this_property": ["Our DFT code, r²SCAN single point with Bader charges (8 atoms, 720 k-points, spin-polarised): 1.9 min on 16 vCPUs (Intel Xeon)."]}}